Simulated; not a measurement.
{"formula": "KCr3O5", "space_group": "C2/m", "property": "refractive index and optical absorption", "method": {"name": "r²SCAN+U by independent particles, moved to HSE06's gap, without excitons, local fields, phonons or spin–orbit coupling", "program": "dft", "known_error": "We have no test on magnets, and in our tests on 54 other crystals with direct gaps over 1.2 eV, it missed the refractive index measured below the gap by 3% on average."}, "notes": ["In a magnet one shift for all transitions is crude, and those within an ion's own shell, which colour many such crystals, are missing.", "The onsets share the error of HSE06's gap. In our tests on 44 magnetic insulators of 3d metals, HSE06 missed the measured gap, mostly an edge of absorption, by 0.7 eV on average, and was usually too wide.", "The remaining notes are on the crystal's structure and ground state.", "In our tests on oxides, the gap in r²SCAN with a U missed measured ones by 0.5 eV on average, and was about as often too wide as too narrow.", "r²SCAN+U can choose the wrong magnetic order, or give one to a crystal that really has none."], "caution": "The crystal's structure or ground state is in some doubt; see the notes after the results.", "values": {"refractive_index_at_long_wavelengths": 2.05, "electronic_permittivity": 4.2, "refractive_index_at_589_nm": 2.1, "refractive_index_at_589_nm_by_polarisation": {"at 14° from a": 2.06, "at 20° from c": 2.1, "along b": 2.15}, "birefringence_at_long_wavelengths": 0.083, "birefringence_at_589_nm": 0.091, "abbe_number": 29, "onset_of_direct_absorption_at_1_per_μm_eV": 4.52, "onset_above_band_gap_eV": 0.35, "onset_of_direct_absorption_at_10_per_μm_eV": 4.72, "direct_absorption_at_589_nm_per_μm": 0, "efficiency_of_an_ideal_solar_cell_0.5_μm_thick_by_direct_absorption_percent": 0.0}, "structure": {"cell": {"a": 16.38, "b": 2.974, "c": 10.102, "beta": 123.78}, "sites": [["K", "4i", 0.2461, 0, 0.3195], ["Cr", "2a", 0, 0, 0], ["Cr", "2c", 0, 0, 0.5], ["Cr", "4i", 0.3385, 0, 0.1104], ["Cr", "4i", 0.4727, 0, 0.721], ["O", "4i", 0.068, 0, 0.8817], ["O", "4i", 0.0954, 0, 0.4263], ["O", "4i", 0.2361, 0, 0.8838], ["O", "4i", 0.4195, 0, 0.8502], ["O", "4i", 0.4338, 0, 0.3479]], "relaxed_in": "r²SCAN+U (U = 1 eV on Cr)", "starting_structure": "a guess, made by putting other elements into another crystal's structure, and relaxing or resizing it with learned potentials"}, "ground_state": {"method": "r²SCAN+U", "program": "dft", "energy_above_hull_meV_per_atom": 0, "magnetic_order": "ferrimagnetic", "kind_of_order_is_decided_in_this_method": false}, "notes_on_the_results": {"notes": ["Every transition is moved up by 1.49 eV, which makes the least direct gap 4.19 eV, as in HSE06. The band gap in HSE06 is 4.17 eV, and without a phonon or the flip of a spin nothing is absorbed between the two.", "The transition across r²SCAN+U's least direct gap, at Γ, is forbidden or nearly so: its Kane energy 2|p|²/m is under 0.01 eV. The first transition at that point whose mean Kane energy is 1 eV or more lies 1.63 eV higher.", "Direct absorption that is under 1 per μm, but can still matter in a thick piece, begins at the least direct gap of 4.19 eV.", "The polarisations' onsets lie close together: their spread, from where one reaches 1 per μm to where all do, is 0.07 eV.", "Up to 11 eV, the mean ε₂, smoothed by 0.1 eV, has peaks of 2.9 at 5.8 eV and 6.4 at 7.6 eV.", "The remaining notes are on the crystal's structure and ground state.", "The magnetic order is undecided, since the lowest states are too close to rank with confidence."]}, "run_times": {"this_property": ["HSE06 single point with band energies (18 atoms, 48 k-points, bands at 6 k-points, spin-polarised): 57 s on 16 vCPUs (Intel Xeon).", "r²SCAN+U single point with independent-particle optics (18 atoms, 320 k-points, 162 bands, k·p interpolation between the k-points, spin-polarised): 47 s on 16 vCPUs (AMD EPYC).", "r²SCAN+U single point with independent-particle optics (18 atoms, 320 k-points, 1 k-point for the optics, 57 empty bands, spin-polarised): 32 s on 16 vCPUs (AMD EPYC).", "Together these used 36 vCPU-minutes."]}}